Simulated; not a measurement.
{"formula": "CuZnPtO4", "space_group": "Imma", "property": "orbital make-up of the electronic states", "method": {"name": "r²SCAN+U (U = 3 eV on Cu), with Löwdin's projections of the states", "program": "our DFT code", "known_error": "In our tests on eleven compounds of Cr to Ni, VASP's U, which acts on other orbitals than our DFT code's, gave the d states 1 to 9 points more of the valence edge, in one made the lowest empty state another band's, and moved the d states' centre up by up to 0.4 eV and the anion's p down by up to 0.6 in the five where those were compared, while another choice of orbitals often changes a share by 10 to 60% of itself."}, "notes": ["Our DFT code projects the states on free atoms' orbitals, made orthogonal by Löwdin's method, and our own script averages over energy, so counts and shares are approximate.", "A shell's centre is the mean energy of the middle 80% of its filled states, over all its element's atoms, and its marks are the means around their 10% and 90% points. Its count includes its share of the bonds, so a formally empty shell has one too.", "What a shell has below the lowest energy that is counted, as in the 2s bands of N, O and F, is left out, so its count can be short.", "In our tests against measurement (in arXiv:1505.05245 and arXiv:2007.11150), r²SCAN put the d states of Zn and Cd 1.6 to 3.2 eV too high.", "Energies are from the valence-band top, and states are counted down to −12 eV, or −17 for Zn 3d. A shell may have gaps between its marks, so its centre is a mean and needn't be a level. Weight in a distant band can pull a mark far out, and the centre too.", "The U lowers the filled states of the shell that it acts on and raises the empty ones, so these figures depend on its size.", "The shares of the highest filled and the lowest empty state are means over any states that are degenerate with them. Those within 0.3 eV can differ, since a flatter band nearby can outweigh that state.", "The rest of the states lies in shells that aren't named, such as most elements' outer s, or in no orbital, as between the atoms. Most metals' empty p shells aren't projected on, so their neighbours' counts and shares take in part of that weight.", "These states are calculated without spin–orbit coupling, which would split Pt 5d.", "The remaining notes are on the crystal's structure and ground state.", "In our tests on ten oxides and oxychlorides of divalent Cu, the gap in r²SCAN with a U missed measured ones by 0.4 eV on average, and was from 1.0 too narrow to 0.4 too wide.", "r²SCAN+U can choose the wrong magnetic order, or give one to a crystal that really has none.", "Where Cu is beyond divalent, the gap and the moments can be false: r²SCAN with a U gave both to LaCuO₃, whose films are paramagnetic metals (Wang et al., arXiv:2504.07369, 2025)."], "caution": "The crystal's structure or ground state is in some doubt; see the notes after the results.", "values": {"filled_shells": {"Cu 3d": {"electrons_per_atom": 9.2, "centre_eV": -3.57, "lower_mark_eV": -6.0, "upper_mark_eV": -1.6}, "Zn 3d": {"electrons_per_atom": 9.9, "centre_eV": -5.41, "lower_mark_eV": -6.7, "upper_mark_eV": -3.6}, "Pt 5d": {"electrons_per_atom": 7.6, "centre_eV": -3.86, "lower_mark_eV": -7.1, "upper_mark_eV": -0.7}, "O 2p": {"electrons_per_atom": 5.1, "centre_eV": -4.04, "lower_mark_eV": -7.0, "upper_mark_eV": -1.0}}, "shares_within_0.3_eV_of_the_valence_band_top_percent": {"O 2p": 58, "Pt 5d": 29, "Cu 3d": 9, "Zn 3d": 2, "the rest": 3}, "shares_within_0.3_eV_of_the_conduction_band_bottom_percent": {"Pt 5d": 30, "Cu 3d": 27, "O 2p": 25, "the rest": 18}, "shares_of_the_highest_filled_state_percent": {"O 2p": 53, "Pt 5d": 44, "Zn 3d": 1, "the rest": 2}, "shares_of_the_lowest_empty_state_percent": {"Pt 5d": 48, "O 2p": 19, "the rest": 32}}, "structure": {"cell": {"a": 5.705, "b": 6.059, "c": 8.983}, "sites": [["Cu", "4c", 0.25, 0.25, 0.25], ["Zn", "4e", 0, 0.25, 0.6592], ["Pt", "4a", 0, 0, 0], ["O", "8h", 0, 0.0276, 0.2243], ["O", "8i", 0.2331, 0.25, 0.9839]], "relaxed_in": "r²SCAN+U (U = 3 eV on Cu)", "starting_structure": "a calculated one from the Alexandria database"}, "ground_state": {"method": "r²SCAN+U", "program": "our DFT code", "energy_above_hull_meV_per_atom": 0, "magnetic_order": "antiferromagnetic"}, "notes_on_the_results": {"notes": ["The remaining notes are on the crystal's structure and ground state.", "The electrons with a U may settle in several states, and this is the lowest that a search found in this cell."]}, "run_times": {"this_property": ["Our DFT code, r²SCAN+U single point with density of states (28 atoms, 48 k-points, 567-point k-mesh for the density of states, spin-polarised): 3.5 min on 16 vCPUs (AMD EPYC)."]}}